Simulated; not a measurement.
{"formula": "ZnSeO3·H2O", "space_group": "P2_1/c", "property": "lattice thermal conductivity", "of": {"temperature_K": 300}, "method": {"name": "the phonons' Boltzmann equation with three-phonon, four-phonon and isotope scattering, and wave-like tunnelling between branches, on forces from r²SCAN+rVV10", "program": "The DFT code, phono3py 4.13 and FourPhonon 1.3, with our own scripts for the force constants", "known_error": "In our tests near 300 K, some in PBEsol, crystals that were too anharmonic for this method or had imaginary modes came out at 0.3 to 4 times the measured value."}, "notes": ["The crystal is taken as perfectly ordered, and any mixing of its elements on one kind of site, as in a solid solution, would usually lower the conductivity, and greatly if their masses differ widely.", "Wavevectors q are in the reciprocal axes of the conventional cell.", "The remaining notes are on the crystal's structure and ground state.", "The gap in r²SCAN+rVV10 is typically 20 to 30% too narrow, by our tests."], "caution": "Some of these results are doubtful; see the notes after them.", "values": {"conductivity_W_per_m_K": null}, "structure": {"cell": {"a": 4.746, "b": 12.821, "c": 7.254, "beta": 128.81}, "sites": [["Zn", "4e", 0.197, 0.2318, 0.3811], ["H", "4e", 0.2701, 0.6088, 0.9535], ["H", "4e", 0.442, 0.627, 0.2183], ["Se", "4e", 0.3792, 0.598, 0.614], ["O", "4e", 0.0435, 0.6286, 0.6215], ["O", "4e", 0.2663, 0.1764, 0.6677], ["O", "4e", 0.2932, 0.6718, 0.3833], ["O", "4e", 0.4993, 0.1101, 0.3863]], "relaxed_in": "r²SCAN+rVV10", "starting_structure": "a calculated one from the Materials Project"}, "ground_state": {"method": "r²SCAN+rVV10", "program": "dft", "energy_above_hull_meV_per_atom": 4, "magnetic_order": "none"}, "notes_on_the_results": {"notes": ["The conductivity isn't settled, since the calculation gives its phonons a mean width of 12.0% of their frequencies, which is too wide for the method, whose limit is 8%. That width may be the method's error, since the crystal has stiff bonds, with phonons up to 3571 cm⁻¹, and where such bonds swing, as in a molecular ion, this method can overstate four-phonon scattering. Without four-phonon scattering, whose calculated rates are unsure once they are so high, the mean width would be 4.3%. The fitted force constants give no imaginary phonon.", "Much of the heat would pass by tunnelling between modes, which this method overestimates in a crystal of weakly bound layers, chains or molecules. The solution itself came to 1.94 W/(m K), as a mean over directions. That and the figures below may be far off, and count as no values. In our tests, crystals that were too anharmonic mostly came out at 0.4 to 0.9 times their measured conductivities, but CuI at 4 times. The force constants were fitted to the forces in 70 randomly displaced supercells, with Born charges found by perturbation theory with r²SCAN.", "By direction, the solution came to 2.27 W/(m K) along a, 0.90 along b and 2.85 along c, and its principal values are 0.90, 2.06 and 2.87. The lowest lies along b. The lowest isn't settled, since much of it is tunnelling between modes, which this method overestimates across weakly bound layers or chains.", "The heat capacity is 2.51 MJ/(m³ K). In displacements as large as classical thermal motion's, the cubic forces are 17% of the harmonic ones. The strongest bonds set that figure, which says little of a loosely held atom. Over all the modes, most of which carry little heat, the phonons' widths are on average 12.0% of their frequencies, and would be 4.3% without four-phonon scattering. Four-phonon collisions make 24% of the scattering of those that carry the heat.", "Half of the heat is carried by phonons below 47 cm⁻¹, and nine tenths below 115, in a spectrum that reaches 3571 and whose widest gap runs from 1606 to 3406. Half is carried by free paths of over 16 nm, in modes that hold 0.69% of the heat capacity. Half is carried by phonons that are faster than 2.3 km/s, and half by those that live longer than 5.1 ps. These medians follow whichever modes still carry the heat, so more scattering can raise them.", "By frequency, in steps of 20 cm⁻¹ from zero, the shares of the heat are 10, 27, 34, 12, 5, 2, 1, 1, 1 and 1%, with 5% above 200. By branch, counted from the lowest at each wavevector, the first 6 carry 21, 17, 14, 10, 15 and 9%, and the other 90 together 13%.", "These are the 8 modes with the largest shares of the heat on this mesh of 189 wavevectors, each with its number of equivalent wavevectors, its frequency, speed and lifetime, and their joint share: branch 3 at q = (0, 1/3, 0), ×2, 24 cm⁻¹, 2.5 km/s, 37 ps, 4.8%; branch 5 at q = (1/9, 1/3, −1/7), ×4, 47 cm⁻¹, 4.3 km/s, 7.6 ps, 4.4%; branch 2 at q = (0, 1/3, 0), ×2, 20 cm⁻¹, 2.1 km/s, 30 ps, 2.7%; branch 5 at q = (0, 1/3, 1/7), ×4, 49 cm⁻¹, 4.3 km/s, 4.4 ps, 2.5%; branch 2 at q = (1/9, 0, 0), ×2, 32 cm⁻¹, 3.1 km/s, 15 ps, 2.5%; branch 1 at q = (0, 0, 1/7), ×2, 19 cm⁻¹, 2.3 km/s, 27 ps, 2.3%; branch 5 at q = (1/9, 1/3, 0), ×4, 49 cm⁻¹, 3.9 km/s, 5.1 ps, 2.3%; branch 1 at q = (1/9, 1/3, −1/7), ×4, 24 cm⁻¹, 1.9 km/s, 20 ps, 2.3%. The modes nearest Γ also stand for the longer waves that the mesh misses, so their shares, and those of the lowest frequencies, depend on the mesh. The four-phonon rates are sampled at random, so the lifetime and share of a mode that is scattered mostly that way can be far off.", "It would be 25% higher without four-phonon scattering, the same with one isotope of each element, and the same by relaxation times. Tunnelling between modes gives 31% of it, or 0.61 W/(m K), which is left out of the shares of the heat above. Our own correction for the longest sound waves, which phono3py's mesh samples poorly, gives 12% of the conductivity. In grains of 100 nm, whose walls scatter every phonon, it is 1.69 W/(m K), or 87% as much. That includes 0.61 W/(m K) of tunnelling, which was calculated again with the walls' scattering added to the modes' widths. Of the heat in those grains, tunnelling aside, half is carried below 49 cm⁻¹ and nine tenths below 141, and the lowest three branches carry 47%. Tunnelling isn't calculated again for the mean values without four-phonon scattering and with one isotope of each element, but is held at 0.61 W/(m K).", "By the fitted force constants, the lowest optical mode at Γ is 32 cm⁻¹, with 35% of its kinetic energy on Zn, 34% on Se and 30% on O; and the lowest mode of the waves that double the cell, at q = (0, 1/2, 0), is 22 cm⁻¹, with 36% of its kinetic energy on Se, 33% on Zn and 30% on O. Under 40 cm⁻¹ the fit can be off by tens of cm⁻¹, and can hide a weak instability. A mode can be low because its atoms are heavy, so these shares needn't show which atom is held most loosely.", "At 300 K its phonons are strongly damped. Heat then also shifts their frequencies, which is left out, and can change the value by a third or more. The widths and the four-phonon share may be too high, and the conductivity too low, since the crystal has stiff bonds, with phonons up to 3571 cm⁻¹, and where such bonds swing, as in a molecular ion, this method can overstate four-phonon scattering. Hydrogen's zero-point motion is large, and its effect on the force constants is left out. In our test, r²SCAN gave LiH 1.5 times its measured conductivity, and NaH 3 times a pressed pellet's.", "A separate calculation of its harmonic spectrum, by frozen waves, found no imaginary mode at its own wavevectors."]}, "run_times": {"this_property": ["Drawing of randomly displaced supercells: 4 s on 4 vCPUs (AMD EPYC).", "r²SCAN+rVV10 single point, 74 runs: from 8 s (96 atoms, 3 k-points) to 35 s (160 atoms, 6 k-points) on 16 vCPUs (AMD EPYC), summing to 18 min.", "r²SCAN DFPT permittivity and Born charges with their ground state (32 atoms, 30 k-points, further k-points of its own for the field's response): 31 s on 16 vCPUs (AMD EPYC).", "phono3py and FourPhonon, phonon Boltzmann transport with three-phonon scattering and randomly sampled four-phonon processes, after a fit of force constants to given forces (32 atoms, 189 three-phonon q-points): 10 min on 16 vCPUs (Intel Xeon).", "Together these used 7.7 vCPU-hours."]}}